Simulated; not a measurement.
{"formula": "Ca2HfNbN4", "space_group": "P2/m", "property": "orbital make-up of the electronic states", "method": {"name": "r²SCAN, with Löwdin's projections of the states", "program": "our DFT code", "known_error": "In our tests on 61 crystals, our DFT code and VASP agreed within 0.05 eV on a centre and 1 point on a share nine times in ten, but another choice of orbitals often changes a share by 10 to 60% of itself, and typically moves a centre by 0.1 eV, or by 0.3 for an early metal's d and 0.7 for a metal's p."}, "notes": ["Our DFT code projects the states on free atoms' orbitals, made orthogonal by Löwdin's method, and our own script averages over energy, so counts and shares are approximate.", "A shell's centre is the mean energy of the middle 80% of its filled states, over all its element's atoms, and its marks are the means around their 10% and 90% points. Its count includes its share of the bonds, so a formally empty shell has one too.", "What a shell has below the lowest energy that is counted, as in the 2s bands of N, O and F, is left out, so its count can be short.", "Energies are from the Fermi level, and states are counted down to −12 eV. A shell may have gaps between its marks, so its centre is a mean and needn't be a level. Weight in a distant band can pull a mark far out, and the centre too.", "Densities of states are of both spins, and are converged to about 5%, except beside narrow peaks and in dips. Those at the Fermi level are averaged over about 0.1 eV, so beside a steep edge they take in its tail.", "The rest of the states lies in shells that aren't named, such as most elements' outer s, or in no orbital, as between the atoms. Most metals' empty p shells aren't projected on, so their neighbours' counts and shares take in part of that weight.", "The empty d shell of Ca is projected on for the shares, and not for the counts.", "The d shell of Ca is wide enough to take in part of the neighbours' states, so its weight at the Fermi level can be too high.", "These states are calculated without spin–orbit coupling, which would split Hf 5d."], "values": {"filled_shells": {"Hf 5d": {"electrons_per_atom": 2.1, "centre_eV": -4.58, "lower_mark_eV": -6.0, "upper_mark_eV": -2.3}, "Nb 4d": {"electrons_per_atom": 3.1, "centre_eV": -4.53, "lower_mark_eV": -6.1, "upper_mark_eV": -0.9}, "N 2p": {"electrons_per_atom": 4.4, "centre_eV": -4.12, "lower_mark_eV": -5.7, "upper_mark_eV": -2.6}}, "states_at_the_fermi_level_per_eV_per_atom": 0.22, "mean_states_per_eV_per_atom_in_ranges_from_the_fermi_level": {"−1.5 to 0 eV": 0.083, "−0.3 to 0 eV": 0.19, "0 to 0.3 eV": 0.27, "0 to 1.5 eV": 0.35}, "shares_at_the_fermi_level_percent": {"Nb 4d": 47, "N 2p": 22, "Ca 3d": 16, "Hf 5d": 11, "the rest": 5}, "states_at_the_fermi_level_per_eV_per_atom_of_its_element": {"Ca 3d": 0.14, "Hf 5d": 0.19, "Nb 4d": 0.83, "N 2p": 0.095}}, "structure": {"cell": {"a": 5.588, "b": 3.222, "c": 5.857, "beta": 108.44}, "sites": [["Ca", "1a", 0, 0, 0], ["Ca", "1e", 0.5, 0.5, 0], ["Hf", "1f", 0, 0.5, 0.5], ["Nb", "1g", 0.5, 0, 0.5], ["N", "2m", 0.2436, 0, 0.7123], ["N", "2n", 0.2659, 0.5, 0.2863]], "relaxed_in": "r²SCAN", "starting_structure": "a calculated one from the Alexandria database"}, "ground_state": {"method": "r²SCAN", "program": "our DFT code", "energy_above_hull_meV_per_atom": 14, "magnetic_order": "none"}, "notes_on_the_results": {"notes": ["Within 1.5 eV of the Fermi level the density of states, per eV and atom and averaged over about 0.1 eV, is highest (0.43) at +0.75 eV. Unaveraged, it is under 0.002, as in a gap or a very light band, from about −1.73 to −1.23 eV."]}, "run_times": {"this_property": ["Our DFT code, r²SCAN single point with density of states, 2 runs (8 atoms, 539 k-points, 3,120-point k-mesh for the density of states): 28 to 29 s each on 16 vCPUs (AMD EPYC).", "Of these, the runs added for the analysis of the shells (methods run: r²SCAN) used 7.7 vCPU-minutes.", "Of these, the runs added for the analysis of the Fermi level (methods run: r²SCAN) used 7.5 vCPU-minutes.", "A calculation may also rest on runs that weren't added for it."]}}